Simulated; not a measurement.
{"formula": "SrMgF4", "space_group": "Cmc2_1", "property": "surface energy and band edges", "of": {"face": "(0 2 1)", "terminations": ["F, with Mg at 0.09 Å and F at 0.67 Å beneath it as cut", "F, with Mg at 0.18 Å beneath it as cut"]}, "method": {"name": "r²SCAN on a slab", "program": "dft"}, "notes": ["The cut breaks 8.3 Mg–F (1.95 to 2.02 Å) and 8.3 Sr–F (2.45 to 2.91 Å) bonds per nm², for the two new faces together.", "The slab's two sides differ, so its energy and stress are their means, and any pair of numbers is in the order of the terminations.", "The slab is bare and stoichiometric. A learned potential (PET-OMat) chose its cut.", "The remaining notes are on the crystal's structure and ground state.", "The gap of a halide in r²SCAN is typically 25 to 35% too narrow, by our tests."], "caution": "Some of these results are doubtful; see the notes after them.", "values": {"mean_surface_energy_J_per_m2": null, "ionisation_energy_eV": null, "electron_affinity_eV": null}, "structure": {"cell": {"a": 3.942, "b": 14.403, "c": 5.61}, "sites": [["Sr", "4a", 0, 0.1578, 0], ["Mg", "4a", 0, 0.4156, 0.0532], ["F", "4a", 0, 0.0844, 0.5743], ["F", "4a", 0, 0.2984, 0.2457], ["F", "4a", 0, 0.3384, 0.7684], ["F", "4a", 0, 0.4659, 0.3888]], "relaxed_in": "r²SCAN", "starting_structure": "a measured one from the Crystallography Open Database", "slab": {"atoms": 60, "thickness_A": 22.1, "surface_cell": {"a": 3.94, "b": 9.34, "gamma": 102.2}}}, "ground_state": {"method": "r²SCAN", "program": "dft", "energy_above_hull_meV_per_atom": 18, "magnetic_order": "none"}, "notes_on_the_results": {"notes": ["As cut, the slab has an electric field inside, from a polar cut or from charge that passes between its sides, and it wasn't relaxed. Another termination of this face needn't have one. Such a field tilts a slab's levels, and makes its energy depend on its thickness. So its figures are unreliable, and none is given as a value."], "on_the_method": {"known_error": "None applies, since it gives no value."}}, "run_times": {"this_property": ["The learned potential PET-OMat, first guess at the structure, which DFT may not use (12 atoms): 11 s on 4 vCPUs (AMD EPYC).", "The learned potential PET-OMat, screening and relaxations of candidate slabs, 4 runs (at most 128 atoms): from 59 s (1 face) to 7.6 min (14 faces) on 16 vCPUs, summing to 12 min.", "r²SCAN relaxation in a fixed cell (24 atoms, 15 k-points, cell with vacuum, 6 steps): 18 s on 4 vCPUs (AMD EPYC 9R45).", "r²SCAN relaxation in a fixed cell, 5 runs (cell with vacuum): from 23 s (36 atoms, 9 k-points, 5 steps) to 79 s (108 atoms, 6 k-points, 5 steps) on 16 vCPUs (AMD EPYC), summing to 3.5 min.", "r²SCAN single point, 9 runs: from 7 s (12 atoms, 96 k-points) to 59 s (36 atoms, 24 k-points, cell with vacuum) on 4 vCPUs (AMD EPYC), summing to 3.5 min.", "r²SCAN single point, 7 runs: from 15 s (36 atoms, 12 k-points, cell with vacuum) to 6.0 min (60 atoms, 84 k-points, cell with vacuum) on 16 vCPUs (AMD EPYC), summing to 11 min.", "r²SCAN single point with band energies, 3 runs (cell with vacuum): from 57 s (36 atoms, 24 k-points, bands at 33 k-points) to 2.8 min (108 atoms, 8 k-points, bands at 18 k-points) on 16 vCPUs (AMD EPYC), summing to 4.9 min.", "r²SCAN single point with band energies, 2 runs (12 atoms, bands at 1 k-point): 7 s (36 k-points) and 7 s (48 k-points) on 4 vCPUs (AMD EPYC).", "HSE06 single point with band energies (12 atoms, 36 k-points, bands at 3 k-points): 20 s on 16 vCPUs (AMD EPYC).", "HSE06 single point, 3 runs (cell with vacuum): from 2.0 min (24 atoms, 12 k-points) to 16 min (72 atoms, 3 k-points) on 16 vCPUs (AMD EPYC), summing to 23 min.", "Together these used 15 vCPU-hours.", "These runs were for 4 cuts of its faces together."]}}